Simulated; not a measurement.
{"formula": "PbGe(PO4)2", "space_group": "C2/c", "property": "Seebeck coefficient against doping and temperature", "of": {"carriers": "electrons"}, "method": {"name": "Boltzmann equation at a constant relaxation time, on HSE06's bands with spin–orbit coupling, as our own script fitted them to its levels and r²SCAN's", "program": "The DFT code and BoltzTraP2 26.3.1", "known_error": "In our only tests with gaps over 1 eV in r²SCAN, on three oxides and TiCoSb, whose gaps reach 2.2 eV, it fell short of all 14 measured coefficients, typically by a third."}, "notes": ["BoltzTraP2 interpolated the bands from 124 k-points that symmetry leaves distinct, and misses further points near the edges by about 1 meV.", "Each mass is that of one parabolic band with as many electrons and the same conductivity or Seebeck coefficient.", "The values without an axis are for grains of all orientations side by side. In so low a symmetry the axes are the conductivity's principal ones, which are found anew at each doping and temperature.", "While one sign of carrier conducts, the coefficient depends on how the relaxation time changes with energy, and not on its length. The second set of values has scattering in proportion to the density of states, which in doped crystals missed measurements by more, nearly always falling short, and sometimes had the wrong sign.", "The highest power factor is sought among the dopings of 10¹⁷ to 10²¹ per cm³ that give the coefficient the carriers' own sign, and leave the Fermi level within 0.5 eV of the gap.", "Doping only moves the Fermi level in the static crystal's bands, which is crude at 10²¹ per cm³. Phonon drag and polarons are left out, and whether the crystal can be so doped or so heated isn't calculated.", "The remaining notes are on the crystal's structure and ground state.", "The gap in r²SCAN is typically 20 to 30% too narrow, by our tests.", "With spin–orbit coupling a gap in r²SCAN is usually too narrow, so it needn't be nearer the real one than the gap without."], "structure": {"cell": {"a": 16.518, "b": 5.065, "c": 7.979, "beta": 115.11}, "sites": [["Pb", "4e", 0, 0.673, 0.25], ["Ge", "4c", 0.25, 0.25, 0], ["P", "8f", 0.1494, 0.2395, 0.2649], ["O", "8f", 0.0554, 0.2852, 0.1173], ["O", "8f", 0.1515, 0.0272, 0.8641], ["O", "8f", 0.1694, 0.4643, 0.4105], ["O", "8f", 0.2234, 0.2309, 0.1996]], "relaxed_in": "r²SCAN", "starting_structure": "a calculated one from the Materials Cloud three-dimensional crystals database, as copied in the data set Massive Atomic Diversity"}, "values": {"net_doping_per_cm3": [1e+18, 1e+19, 1e+20, 1e+21], "seebeck_coefficient_microvolt_per_K": {"300 K": [-478, -283, -113, -20], "600 K": [-583, -386, -200, -64], "900 K": [-662, -464, -271, -107]}, "seebeck_coefficient_with_scattering_by_density_of_states_microvolt_per_K": {"300 K": [-417, -225, -61, 66], "600 K": [-517, -320, -132, 24], "900 K": [-594, -396, -202, -24]}, "seebeck_coefficient_by_axis_microvolt_per_K": {"best conducting": {"300 K": [-478, -284, -113, -8], "600 K": [-579, -382, -194, -46], "900 K": [-650, -452, -258, -83]}, "second": {"300 K": [-477, -282, -113, -32], "600 K": [-586, -389, -204, -75], "900 K": [-668, -470, -278, -115]}, "third": {"300 K": [-476, -282, -112, -23], "600 K": [-585, -388, -203, -78], "900 K": [-674, -476, -284, -129]}}, "conductivity_over_relaxation_time_1e18_per_ohm_m_s": {"300 K": [0.029, 0.28, 2.5, 8.7], "600 K": [0.018, 0.18, 1.5, 6.7], "900 K": [0.0092, 0.091, 0.84, 4.9]}, "conductivity_over_relaxation_time_by_axis_1e18_per_ohm_m_s": {"best conducting": {"300 K": [0.036, 0.36, 3.2, 11], "600 K": [0.023, 0.22, 1.9, 7.9], "900 K": [0.011, 0.11, 1.0, 5.5]}, "second": {"300 K": [0.029, 0.28, 2.5, 9.5], "600 K": [0.018, 0.18, 1.6, 7.2], "900 K": [0.0095, 0.095, 0.88, 5.3]}, "third": {"300 K": [0.021, 0.2, 1.8, 6.2], "600 K": [0.013, 0.13, 1.1, 4.9], "900 K": [0.0068, 0.068, 0.63, 3.8]}}, "fermi_level_above_the_conduction_band_bottom_eV": {"300 K": [-0.08, -0.02, 0.07, 0.23], "600 K": [-0.23, -0.11, 0.02, 0.18], "900 K": [-0.44, -0.26, -0.08, 0.13]}, "conductivity_mass_in_electron_masses": {"300 K": [0.98, 1.0, 1.1, 3.2], "600 K": [1.6, 1.6, 1.8, 4.2], "900 K": [3.1, 3.1, 3.3, 5.8]}, "seebeck_mass_in_electron_masses": {"300 K": [0.88, 0.89, 0.9, 0.67], "600 K": [1.0, 1.0, 1.0, 1.1], "900 K": [1.2, 1.2, 1.2, 1.3]}, "highest_power_factor_over_relaxation_time_1e10_W_per_m_K2_s": {"300 K": 3.3, "600 K": 6.3, "900 K": 7.5}, "doping_at_that_power_factor_per_cm3": {"300 K": 6e+19, "600 K": 1e+20, "900 K": 3e+20}, "seebeck_coefficient_at_that_power_factor_microvolt_per_K": {"300 K": -150, "600 K": -174, "900 K": -185}, "gap_of_these_bands_eV": 5.42}, "ground_state": {"method": "r²SCAN", "program": "dft", "energy_above_hull_meV_per_atom": 0, "magnetic_order": "none"}, "notes_on_the_results": {"notes": ["The bands are r²SCAN's, corrected by a fit to HSE06's own levels at 37 k-points. Near the edges the fit misses a point that is left out of it by about 7 meV, on average.", "The bands have a gap of 5.42 eV, against a gap of 4.44 eV in r²SCAN with spin–orbit coupling.", "Within 0.3 eV of their bottom, the conduction bands have minima at the zone-boundary point k = (1, 0, 0) (one valley), at Γ (one valley, 0.24 eV higher) and at the zone-boundary point k = (1, 0, −0.5) (one valley, 0.27 eV higher). Here k is in the reciprocal axes of the conventional cell. Valleys with a barrier of under 15 meV between them count as one."]}, "run_times": {"this_property": ["r²SCAN+SOC single point with band energies, 5 runs (24 atoms, 36 k-points): from 18 s (bands at 7 k-points) to 43 s (bands at 49 k-points) on 16 vCPUs (AMD EPYC), summing to 2.6 min.", "Gaussian-process model of a hybrid's correction to the bands, 3 runs: 1 to 2 s each on 4 vCPUs (AMD EPYC), summing to 4 s.", "HSE06+SOC single point with band energies, 3 runs (24 atoms, 16 k-points, light settings): from 67 s (bands at 9 k-points) to 90 s (bands at 12 k-points) on 32 vCPUs (AMD EPYC), summing to 3.8 min.", "BoltzTraP2, band interpolation and Boltzmann transport (24 atoms, 13 bands, 124 irreducible k-points): 4 s on 4 vCPUs (AMD EPYC).", "BoltzTraP2, band interpolation and search for valleys (24 atoms, 13 bands, 124 irreducible k-points): 2 s on 4 vCPUs (AMD EPYC).", "Together these used 2.7 vCPU-hours."]}}